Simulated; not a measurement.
{"series": "on several surfaces: first Hf(NMe₂)₄ binds at X–H and loses NMe₂ as HNMe₂; and in this step H₂O replaces the grafted group's NMe₂ with OH, releasing HNMe₂", "what_changes": "the surface", "about": "These values are gathered from the members' own records, and the series may have further members that aren't given here. A pair of members is compared in the methods that have both. The methods disagree on it if two put it in opposite orders, each by more than any stated margin, and it's otherwise too close to tell if one is within that margin. Signs are counted likewise. A percentage is null where the mean size is within the margin. Agreement between methods doesn't show that they're right.", "quantities": [{"quantity": "the barrier from the lowest earlier minimum on the surface to the saddle, in eV"}, {"quantity": "the largest rise on the whole way from the reactants to the products, any desorption included, in eV", "methods_and_checks": ["Plane-wave PAW DFT on slabs in the DFT code, with no zero-point terms. A learned potential proposed the structures, r²SCAN+rVV10 converged them, and any other method is a single point on those. This sort of step missed our check against measurements. Against 4 measured apparent activation energies, of silanes with silica's OH and of water with Al–CH₃, with zero-point terms added, r²SCAN+rVV10 was off by 0.27 eV on average (31% of their mean size), and too low in 2. On the same structures the error was 0.26 eV (30%) in HSE06-D3(BJ), 0.28 eV (33%) in rev-vdW-DF2, 0.48 eV (56%) in RPBE. Of 5 differences over 0.3 eV between those cases, r²SCAN+rVV10 had the right sign in 3, and was off by 0.45 eV (55%) on average. One reference was measured in supercritical CO₂, and one is our slope through two measured rates. No barrier of a metal precursor, or on a nitride, was checked. As a rough test of energies, one molecule's ligand exchanges in r²SCAN+rVV10 released this share of a whole cycle's measured heat, which includes the film's condensation: 72% for Al₂O₃. RPBE has no dispersion term, so can put a state that dispersion binds, as it does a large adsorbed molecule, far too high. The methods' agreement is therefore also counted without it."], "members": [{"member": "amorphous HfO₂ with 6.7 OH per nm²", "note": "Its own record lists a doubt. It lies at whichever site of one amorphous patch its own search chose, so a difference from another member can be that of their sites.", "r²SCAN+rVV10": 0.57, "HSE06-D3(BJ)": 0.54, "rev-vdW-DF2": 0.44, "RPBE": 0.06, "ωB97M-V": 0.66}, {"member": "amorphous InGaZnO₄ with 6.9 OH per nm²", "note": "Only a later part of the step has a saddle."}, {"member": "amorphous Ta₂O₅ with 4.7 OH per nm²", "note": "Other bonds changed too, so its value isn't this step's."}, {"member": "hydroxylated hexagonal La₂O₃(0001), with 10.0 OH per nm²", "note": "Only a later part of the step has a saddle."}, {"member": "hydroxylated monoclinic HfO₂(-111), with 2.3 terminal OH and 2.3 bridging OH per nm²", "note": "Its own record lists a doubt. It counts from the gas bound at another site.", "r²SCAN+rVV10": 1.46, "HSE06-D3(BJ)": 1.45, "rev-vdW-DF2": 1.36, "RPBE": 1.24, "ωB97M-V": 1.54}, {"member": "hydroxylated monoclinic HfO₂(001), with 7.6 bridging OH per nm²", "note": "Its own record lists a doubt. Its largest rise ends at a product far above its lowest. Its barrier is out of a deeper well, in which a bond has already changed.", "r²SCAN+rVV10": 1.04, "HSE06-D3(BJ)": 1.04, "rev-vdW-DF2": 0.91, "RPBE": 0.28, "ωB97M-V": 1.08}, {"member": "hydroxylated monoclinic ZrO₂(-111), with 4.5 bridging OH per nm²", "note": "Its own record lists a doubt. It counts from the gas bound at another site.", "r²SCAN+rVV10": 1.29, "HSE06-D3(BJ)": 1.33, "rev-vdW-DF2": 1.23, "RPBE": 1.14, "ωB97M-V": 1.39}, {"member": "hydroxylated monoclinic ZrO₂(001), with 7.5 bridging OH per nm²", "note": "Its own record lists a doubt. Its largest rise ends at a product far above its lowest. Its barrier is out of a deeper well, in which a bond has already changed.", "r²SCAN+rVV10": 1.06, "HSE06-D3(BJ)": 1.08, "rev-vdW-DF2": 0.94, "RPBE": 0.34, "ωB97M-V": 1.11}], "agreement": {"margin": 0.03, "all methods but RPBE": {"on_each_member's_sign": {"agree": 5, "disagree": 0}, "on_each_pair's_order": {"agree": 9, "disagree": 0, "too_close_to_tell": 1}}, "all methods": {"on_each_member's_sign": {"agree": 5, "disagree": 0}, "on_each_pair's_order": {"agree": 9, "disagree": 0, "too_close_to_tell": 1}}, "HSE06-D3(BJ) against r²SCAN+rVV10": {"on_each_member's_sign": {"agree": 5, "disagree": 0}, "on_each_pair's_order": {"agree": 9, "disagree": 0, "too_close_to_tell": 1}, "mean_difference": 0.004, "mean_absolute_difference_as_percent_of_the_mean_size": 1.8, "mean_absolute_difference_in_changes_between_members_as_percent_of_their_mean_size": 8.4}, "rev-vdW-DF2 against r²SCAN+rVV10": {"on_each_member's_sign": {"agree": 5, "disagree": 0}, "on_each_pair's_order": {"agree": 9, "disagree": 0, "too_close_to_tell": 1}, "mean_difference": -0.108, "mean_absolute_difference_as_percent_of_the_mean_size": 10.0, "mean_absolute_difference_in_changes_between_members_as_percent_of_their_mean_size": 8.4}, "ωB97M-V against r²SCAN+rVV10": {"on_each_member's_sign": {"agree": 5, "disagree": 0}, "on_each_pair's_order": {"agree": 9, "disagree": 0, "too_close_to_tell": 1}, "mean_difference": 0.072, "mean_absolute_difference_as_percent_of_the_mean_size": 6.6, "mean_absolute_difference_in_changes_between_members_as_percent_of_their_mean_size": 7.9}, "RPBE against r²SCAN+rVV10": {"on_each_member's_sign": {"agree": 5, "disagree": 0}, "on_each_pair's_order": {"agree": 9, "disagree": 0, "too_close_to_tell": 1}, "mean_difference": -0.472, "mean_absolute_difference_as_percent_of_the_mean_size": 43.5, "mean_absolute_difference_in_changes_between_members_as_percent_of_their_mean_size": 84.7}}}, {"quantity": "the saddle's energy from the gas, in eV"}, {"quantity": "the adsorption energy, in eV", "methods_and_checks": ["Plane-wave PAW DFT on slabs in the DFT code, with no zero-point terms. A learned potential proposed the structures, r²SCAN+rVV10 converged them, and any other method is a single point on those. This sort of step missed our check against measurements. Against 4 measured apparent activation energies, of silanes with silica's OH and of water with Al–CH₃, with zero-point terms added, r²SCAN+rVV10 was off by 0.27 eV on average (31% of their mean size), and too low in 2. On the same structures the error was 0.26 eV (30%) in HSE06-D3(BJ), 0.28 eV (33%) in rev-vdW-DF2, 0.48 eV (56%) in RPBE. Of 5 differences over 0.3 eV between those cases, r²SCAN+rVV10 had the right sign in 3, and was off by 0.45 eV (55%) on average. One reference was measured in supercritical CO₂, and one is our slope through two measured rates. No barrier of a metal precursor, or on a nitride, was checked. As a rough test of energies, one molecule's ligand exchanges in r²SCAN+rVV10 released this share of a whole cycle's measured heat, which includes the film's condensation: 72% for Al₂O₃. RPBE has no dispersion term, so can put a state that dispersion binds, as it does a large adsorbed molecule, far too high. The methods' agreement is therefore also counted without it."], "members": [{"member": "amorphous HfO₂ with 6.7 OH per nm²", "note": "Its own record lists a doubt. It lies at whichever site of one amorphous patch its own search chose, so a difference from another member can be that of their sites.", "r²SCAN+rVV10": -0.87, "HSE06-D3(BJ)": -0.78, "rev-vdW-DF2": -0.73, "RPBE": -0.21, "ωB97M-V": -0.88}, {"member": "amorphous InGaZnO₄ with 6.9 OH per nm²", "note": "Its own record lists a doubt. Its path starts with one bond already parted, for which no saddle was located. Its barrier is out of a deeper well, in which a bond has already changed. It lies at whichever site of one amorphous patch its own search chose, so a difference from another member can be that of their sites.", "r²SCAN+rVV10": -1.08, "HSE06-D3(BJ)": -1.07, "rev-vdW-DF2": -1.07, "RPBE": -0.69}, {"member": "amorphous Ta₂O₅ with 4.7 OH per nm²", "note": "Its own record lists a doubt. It counts from a metastable form of the surface, which other members may not. It lies at whichever site of one amorphous patch its own search chose, so a difference from another member can be that of their sites.", "r²SCAN+rVV10": -0.9, "HSE06-D3(BJ)": -0.82, "rev-vdW-DF2": -0.8, "RPBE": -0.26, "ωB97M-V": -0.79}, {"member": "hydroxylated hexagonal La₂O₃(0001), with 10.0 OH per nm²", "note": "Its own record lists a doubt. In its adsorbed state a bond of the surface's own has already changed. Its path starts with one bond already parted, for which no saddle was located. Its barrier is out of a deeper well, in which a bond has already changed.", "r²SCAN+rVV10": -0.93, "HSE06-D3(BJ)": -0.88, "rev-vdW-DF2": -0.81, "RPBE": -0.33, "ωB97M-V": -0.87}, {"member": "hydroxylated monoclinic HfO₂(-111), with 2.3 terminal OH and 2.3 bridging OH per nm²", "note": "Its own record lists a doubt.", "r²SCAN+rVV10": -1.36, "HSE06-D3(BJ)": -1.26, "rev-vdW-DF2": -1.18, "RPBE": -0.61, "ωB97M-V": -1.34}, {"member": "hydroxylated monoclinic HfO₂(001), with 7.6 bridging OH per nm²", "note": "Its own record lists a doubt. Its largest rise ends at a product far above its lowest. Its barrier is out of a deeper well, in which a bond has already changed.", "r²SCAN+rVV10": -1.05, "HSE06-D3(BJ)": -0.91, "rev-vdW-DF2": -0.85, "RPBE": -0.09, "ωB97M-V": -1.03}, {"member": "hydroxylated monoclinic ZrO₂(-111), with 4.5 bridging OH per nm²", "note": "Its own record lists a doubt.", "r²SCAN+rVV10": -1.25, "HSE06-D3(BJ)": -1.19, "rev-vdW-DF2": -1.11, "RPBE": -0.55, "ωB97M-V": -1.26}, {"member": "hydroxylated monoclinic ZrO₂(001), with 7.5 bridging OH per nm²", "note": "Its own record lists a doubt. Its largest rise ends at a product far above its lowest. Its barrier is out of a deeper well, in which a bond has already changed.", "r²SCAN+rVV10": -0.98, "HSE06-D3(BJ)": -0.85, "rev-vdW-DF2": -0.81, "RPBE": -0.13, "ωB97M-V": -0.98}], "agreement": {"margin": 0.03, "all methods but RPBE": {"on_each_member's_sign": {"agree": 8, "disagree": 0}, "on_each_pair's_order": {"agree": 21, "disagree": 1, "too_close_to_tell": 6}}, "all methods": {"on_each_member's_sign": {"agree": 8, "disagree": 0}, "on_each_pair's_order": {"agree": 15, "disagree": 10, "too_close_to_tell": 3}}, "HSE06-D3(BJ) against r²SCAN+rVV10": {"on_each_member's_sign": {"agree": 8, "disagree": 0}, "on_each_pair's_order": {"agree": 22, "disagree": 0, "too_close_to_tell": 6}, "mean_difference": 0.0825, "mean_absolute_difference_as_percent_of_the_mean_size": 7.8, "mean_absolute_difference_in_changes_between_members_as_percent_of_their_mean_size": 25.3}, "rev-vdW-DF2 against r²SCAN+rVV10": {"on_each_member's_sign": {"agree": 8, "disagree": 0}, "on_each_pair's_order": {"agree": 23, "disagree": 0, "too_close_to_tell": 5}, "mean_difference": 0.133, "mean_absolute_difference_as_percent_of_the_mean_size": 12.6, "mean_absolute_difference_in_changes_between_members_as_percent_of_their_mean_size": 33.0}, "ωB97M-V against r²SCAN+rVV10": {"on_each_member's_sign": {"agree": 7, "disagree": 0}, "on_each_pair's_order": {"agree": 18, "disagree": 0, "too_close_to_tell": 3}, "mean_difference": 0.0271, "mean_absolute_difference_as_percent_of_the_mean_size": 3.1, "mean_absolute_difference_in_changes_between_members_as_percent_of_their_mean_size": 22.7}, "RPBE against r²SCAN+rVV10": {"on_each_member's_sign": {"agree": 8, "disagree": 0}, "on_each_pair's_order": {"agree": 16, "disagree": 9, "too_close_to_tell": 3}, "mean_difference": 0.694, "mean_absolute_difference_as_percent_of_the_mean_size": 65.9, "mean_absolute_difference_in_changes_between_members_as_percent_of_their_mean_size": 98.4}}}, {"quantity": "the reaction energy, in eV", "methods_and_checks": ["Plane-wave PAW DFT on slabs in the DFT code, with no zero-point terms. A learned potential proposed the structures, r²SCAN+rVV10 converged them, and any other method is a single point on those. This sort of step missed our check against measurements. Against 4 measured apparent activation energies, of silanes with silica's OH and of water with Al–CH₃, with zero-point terms added, r²SCAN+rVV10 was off by 0.27 eV on average (31% of their mean size), and too low in 2. On the same structures the error was 0.26 eV (30%) in HSE06-D3(BJ), 0.28 eV (33%) in rev-vdW-DF2, 0.48 eV (56%) in RPBE. Of 5 differences over 0.3 eV between those cases, r²SCAN+rVV10 had the right sign in 3, and was off by 0.45 eV (55%) on average. One reference was measured in supercritical CO₂, and one is our slope through two measured rates. No barrier of a metal precursor, or on a nitride, was checked. As a rough test of energies, one molecule's ligand exchanges in r²SCAN+rVV10 released this share of a whole cycle's measured heat, which includes the film's condensation: 72% for Al₂O₃. RPBE has no dispersion term, so can put a state that dispersion binds, as it does a large adsorbed molecule, far too high. The methods' agreement is therefore also counted without it."], "members": [{"member": "amorphous HfO₂ with 6.7 OH per nm²", "note": "Its own record lists a doubt. It lies at whichever site of one amorphous patch its own search chose, so a difference from another member can be that of their sites.", "r²SCAN+rVV10": -0.87, "HSE06-D3(BJ)": -0.8, "rev-vdW-DF2": -0.84, "RPBE": -1.14, "ωB97M-V": -0.88}, {"member": "amorphous InGaZnO₄ with 6.9 OH per nm²", "note": "Its own record lists a doubt. Its barrier is out of a deeper well, in which a bond has already changed. It lies at whichever site of one amorphous patch its own search chose, so a difference from another member can be that of their sites.", "r²SCAN+rVV10": -1.04, "HSE06-D3(BJ)": -1.04, "rev-vdW-DF2": -1.03, "RPBE": -1.49}, {"member": "amorphous Ta₂O₅ with 4.7 OH per nm²", "note": "Other bonds changed too, so its value isn't this step's."}, {"member": "hydroxylated hexagonal La₂O₃(0001), with 10.0 OH per nm²", "note": "Its own record lists a doubt. Its barrier is out of a deeper well, in which a bond has already changed.", "r²SCAN+rVV10": -0.68, "HSE06-D3(BJ)": -0.63, "rev-vdW-DF2": -0.68, "RPBE": -1.12, "ωB97M-V": -0.67}, {"member": "hydroxylated monoclinic HfO₂(-111), with 2.3 terminal OH and 2.3 bridging OH per nm²", "note": "Its own record lists a doubt.", "r²SCAN+rVV10": -0.71, "HSE06-D3(BJ)": -0.63, "rev-vdW-DF2": -0.67, "RPBE": -0.91, "ωB97M-V": -0.69}, {"member": "hydroxylated monoclinic HfO₂(001), with 7.6 bridging OH per nm²", "note": "Its own record lists a doubt. Its largest rise ends at a product far above its lowest. Its barrier is out of a deeper well, in which a bond has already changed.", "r²SCAN+rVV10": -1.0, "HSE06-D3(BJ)": -0.92, "rev-vdW-DF2": -0.98, "RPBE": -1.73, "ωB97M-V": -0.93}, {"member": "hydroxylated monoclinic ZrO₂(-111), with 4.5 bridging OH per nm²", "note": "Its own record lists a doubt.", "r²SCAN+rVV10": -0.84, "HSE06-D3(BJ)": -0.76, "rev-vdW-DF2": -0.81, "RPBE": -1.42, "ωB97M-V": -0.8}, {"member": "hydroxylated monoclinic ZrO₂(001), with 7.5 bridging OH per nm²", "note": "Its own record lists a doubt. Its largest rise ends at a product far above its lowest. Its barrier is out of a deeper well, in which a bond has already changed.", "r²SCAN+rVV10": -0.96, "HSE06-D3(BJ)": -0.88, "rev-vdW-DF2": -0.95, "RPBE": -1.76, "ωB97M-V": -0.91}], "agreement": {"margin": 0.03, "all methods but RPBE": {"on_each_member's_sign": {"agree": 7, "disagree": 0}, "on_each_pair's_order": {"agree": 17, "disagree": 0, "too_close_to_tell": 4}}, "all methods": {"on_each_member's_sign": {"agree": 7, "disagree": 0}, "on_each_pair's_order": {"agree": 14, "disagree": 3, "too_close_to_tell": 4}}, "HSE06-D3(BJ) against r²SCAN+rVV10": {"on_each_member's_sign": {"agree": 7, "disagree": 0}, "on_each_pair's_order": {"agree": 19, "disagree": 0, "too_close_to_tell": 2}, "mean_difference": 0.0629, "mean_absolute_difference_as_percent_of_the_mean_size": 7.2, "mean_absolute_difference_in_changes_between_members_as_percent_of_their_mean_size": 17.4}, "rev-vdW-DF2 against r²SCAN+rVV10": {"on_each_member's_sign": {"agree": 7, "disagree": 0}, "on_each_pair's_order": {"agree": 18, "disagree": 0, "too_close_to_tell": 3}, "mean_difference": 0.02, "mean_absolute_difference_as_percent_of_the_mean_size": 2.3, "mean_absolute_difference_in_changes_between_members_as_percent_of_their_mean_size": 10.1}, "ωB97M-V against r²SCAN+rVV10": {"on_each_member's_sign": {"agree": 6, "disagree": 0}, "on_each_pair's_order": {"agree": 11, "disagree": 0, "too_close_to_tell": 4}, "mean_difference": 0.03, "mean_absolute_difference_as_percent_of_the_mean_size": 4.0, "mean_absolute_difference_in_changes_between_members_as_percent_of_their_mean_size": 22.7}, "RPBE against r²SCAN+rVV10": {"on_each_member's_sign": {"agree": 7, "disagree": 0}, "on_each_pair's_order": {"agree": 15, "disagree": 2, "too_close_to_tell": 4}, "mean_difference": -0.496, "mean_absolute_difference_as_percent_of_the_mean_size": 56.9, "mean_absolute_difference_in_changes_between_members_as_percent_of_their_mean_size": 160.7}}}]}